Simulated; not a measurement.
{"formula": "Ca2AuN", "space_group": "R-3m", "property": "electric field gradients and quadrupole couplings", "method": {"name": "r²SCAN", "program": "dft", "known_error": "These runs use's own PAW data, which differ from the ground state's."}, "notes": ["The gradients are for atoms at rest. Vzz is the tensor's principal value of largest size. A coupling is the size of eQVzz/h, for the isotope's tabulated quadrupole moment Q (Stone, IAEA, INDC(NDS)-0833, 2021).", "Spin–orbit coupling is left out, which can move the gradients at and beside Au. In our tests it moved some heavy elements' by next to nothing, and Bi's in Bi₂Se₃ by over half.", "The remaining notes are on the crystal's structure and ground state.", "With spin–orbit coupling a gap in r²SCAN is usually too narrow, so it needn't be nearer the real one than the gap without."], "values": {"sites": {"Ca": {"Vzz_1e21_V_per_m2": 1.63, "asymmetry": 0.0, "isotope": "43Ca", "quadrupole_coupling_size_MHz": 1.61, "highest_NQR_line_MHz": 0.345}, "Au": {"Vzz_1e21_V_per_m2": 16.1, "asymmetry": 0.0, "Vzz_axis": "along c", "isotope": "197Au", "quadrupole_coupling_size_MHz": 213, "highest_NQR_line_MHz": 106}, "N": {"Vzz_1e21_V_per_m2": 1.58, "asymmetry": 0.0, "isotope": "14N", "quadrupole_coupling_size_MHz": 0.782, "highest_NQR_line_MHz": 0.586}}}, "structure": {"cell": {"a": 3.632, "c": 21.17}, "sites": [["Ca", "6c", 0, 0, 0.225], ["Au", "3a", 0, 0, 0], ["N", "3b", 0, 0, 0.5]], "relaxed_in": "r²SCAN", "starting_structure": "a calculated one from the Alexandria database"}, "ground_state": {"method": "r²SCAN", "program": "dft", "energy_above_hull_meV_per_atom": 18, "magnetic_order": "none"}, "notes_on_the_results": {"notes": ["By Löwdin's projections in the DFT code, Au's d orbitals hold 9.80 electrons, and dxy + dx²−y² − (dxz + dyz)/2 − dz² is +0.03, with z along the axis of Vzz. These counts move charge from anions to cations, so they compare only between sites with like neighbours, and to about 0.03 electron. A positive imbalance makes Vzz more positive, but uneven p orbitals, which aren't counted, often outweigh it.", "The gradient at Au is less sure than the known error says. Those of linear gold(I) were 11 to 38% too small, and those of square-planar gold(III) up to 1.9 mm/s off, most of all where the measured one is near zero.", "The remaining notes are on the crystal's structure and ground state.", "The crystal lies 18 meV per atom above another structure of this formula, a measured one (COD 1510065) in space group Cmcm.", "At its size, the gap in r²SCAN is typically 20 to 40% too narrow, by our tests, and can be under half the real one."]}, "run_times": {"this_property": ["r²SCAN single point with electric field gradients (4 atoms, 500 k-points): 10 s on 4 vCPUs (Intel Xeon).", "r²SCAN single point (4 atoms, 500 k-points): 6 s on 4 vCPUs (AMD EPYC).", "Together these used 64 vCPU-seconds."]}}